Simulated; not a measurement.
{"series": "A molecule breaks one of a surface atom's bonds (the proton's relay: none; the surface: 4H-SiC(000-1), with one H on each top C atom; the site: 1; the bond: to *Si (a back bond), with H going to the reacting atom; the atom's end groups: H; the atom's bonds to the solid: 3)", "what_changes": "the etchant", "about": "These values are gathered from the members' own records, and the series may have further members that aren't given here. A pair of members is compared in the methods that have both. The methods disagree on it if two put it in opposite orders, each by more than any stated margin, and it's otherwise too close to tell if one is within that margin. Signs are counted likewise. A percentage is null where the mean size is within the margin. Agreement between methods doesn't show that they're right.", "quantities": [{"quantity": "the adsorption energy, in eV", "methods_and_checks": [{"for": ["HCl", "HF"], "about": "Plane-wave PAW DFT on slabs in VASP 6.6.1, with no zero-point terms. A learned potential proposed the structures, r²SCAN+rVV10 converged them, and any other method is a single point on those. Where 17 saddles from the same search were set against experiments, mostly for small molecules on silicon and metals, r²SCAN+rVV10's energy from the gas was off by 0.38 eV on average (70% of their mean size), and too low in 16. Against seven measured activation energies of eliminations from silanes, halodisilanes and germanes in the gas, r²SCAN+rVV10 with zero-point terms was off by 0.18 eV on average (8%), and missed our mark on the changes between like reactions (0.28 eV off, or about 100% of their mean size). On those molecules ωB97M-V (7%) and CCSD(T) (5%) met our marks. The highest step of one atom's removal didn't predict the measured activation energies of eight whole etches of Si and SiO₂, and missed our mark. Three of those, all by halogens or their atoms, had a stage for which no path to a stable product was found, and the other five were off by 0.8 eV on average (about 80%). These checks, and any counts of repeated searches, are from calculations in our DFT code, another code. The quickest 26 of 28 steps that were searched afresh in both codes had the same sort of outcome, though in one a search found only a part of the path. Their r²SCAN+rVV10 barriers and other energies differed by a mean 0.018 eV (under 2%), and by at most 0.05 eV but for two reaction energies (0.13 and 0.28 eV), whose searches probably found different products. The other 2 weren't compared. RPBE has no dispersion term, so can put a state that dispersion binds, as it does a large adsorbed molecule, far too high. The methods' agreement is therefore also counted without it. A value “on a cluster” is a hybrid's on the slab, corrected to the named method on a cluster that is cut from it, and so isn't independent of that hybrid's."}, {"for": ["H₂O"], "about": "Plane-wave PAW DFT on slabs in VASP 6.6.1, with no zero-point terms. A learned potential proposed the structures, r²SCAN+rVV10 converged them, and any other method is a single point on those. Where 17 saddles from the same search were set against experiments, mostly for small molecules on silicon and metals, r²SCAN+rVV10's energy from the gas was off by 0.38 eV on average (70% of their mean size), and too low in 16. Against seven measured activation energies of eliminations from silanes, halodisilanes and germanes in the gas, r²SCAN+rVV10 with zero-point terms was off by 0.18 eV on average (8%), and missed our mark on the changes between like reactions (0.28 eV off, or about 100% of their mean size). On those molecules ωB97M-V (7%) and CCSD(T) (5%) met our marks. The highest step of one atom's removal didn't predict the measured activation energies of eight whole etches of Si and SiO₂, and missed our mark. Three of those, all by halogens or their atoms, had a stage for which no path to a stable product was found, and the other five were off by 0.8 eV on average (about 80%). These checks, and any counts of repeated searches, are from calculations in our DFT code, another code. The quickest 26 of 28 steps that were searched afresh in both codes had the same sort of outcome, though in one a search found only a part of the path. Their r²SCAN+rVV10 barriers and other energies differed by a mean 0.018 eV (under 2%), and by at most 0.05 eV but for two reaction energies (0.13 and 0.28 eV), whose searches probably found different products. The other 2 weren't compared. RPBE has no dispersion term, so can put a state that dispersion binds, as it does a large adsorbed molecule, far too high. The methods' agreement is therefore also counted without it."}], "members": [{"member": "HCl", "note": "Its own record lists a doubt.", "r²SCAN+rVV10": -0.16, "CCSD(T) on a cluster": -0.17, "HSE06-D3(BJ)": -0.2, "rev-vdW-DF2": -0.15, "RPBE": 0.06, "ωB97M-V on a cluster": -0.18}, {"member": "HF", "note": "Its own record lists a doubt.", "r²SCAN+rVV10": -0.21, "CCSD(T) on a cluster": -0.15, "HSE06-D3(BJ)": -0.18, "rev-vdW-DF2": -0.16, "RPBE": 0.02, "ωB97M-V on a cluster": -0.17}, {"member": "H₂O", "note": "Its own record lists a doubt.", "r²SCAN+rVV10": -0.16, "HSE06-D3(BJ)": -0.16, "rev-vdW-DF2": -0.14, "RPBE": 0.06}], "agreement": {"margin": 0.03, "all methods but CCSD(T) on a cluster and RPBE and ωB97M-V on a cluster": {"on_each_member's_sign": {"agree": 3, "disagree": 0}, "on_each_pair's_order": {"agree": 0, "disagree": 0, "too_close_to_tell": 3}}, "all methods": {"on_each_member's_sign": {"agree": 0, "disagree": 2, "too_close_to_tell": 1}, "on_each_pair's_order": {"agree": 0, "disagree": 0, "too_close_to_tell": 3}}, "HSE06-D3(BJ) against r²SCAN+rVV10": {"on_each_member's_sign": {"agree": 3, "disagree": 0}, "on_each_pair's_order": {"agree": 0, "disagree": 0, "too_close_to_tell": 3}, "mean_difference": -0.00333, "mean_absolute_difference_as_percent_of_the_mean_size": 13.2, "mean_absolute_difference_in_changes_between_members_as_percent_of_their_mean_size": 140.0}, "rev-vdW-DF2 against r²SCAN+rVV10": {"on_each_member's_sign": {"agree": 3, "disagree": 0}, "on_each_pair's_order": {"agree": 0, "disagree": 0, "too_close_to_tell": 3}, "mean_difference": 0.0267, "mean_absolute_difference_as_percent_of_the_mean_size": 15.1, "mean_absolute_difference_in_changes_between_members_as_percent_of_their_mean_size": 80.0}, "RPBE against r²SCAN+rVV10": {"on_each_member's_sign": {"agree": 0, "disagree": 2, "too_close_to_tell": 1}, "on_each_pair's_order": {"agree": 2, "disagree": 0, "too_close_to_tell": 1}, "mean_difference": 0.223, "mean_absolute_difference_as_percent_of_the_mean_size": 126.4, "mean_absolute_difference_in_changes_between_members_as_percent_of_their_mean_size": 20.0}, "CCSD(T) on a cluster against r²SCAN+rVV10": {"on_each_member's_sign": {"agree": 2, "disagree": 0}, "on_each_pair's_order": {"agree": 0, "disagree": 0, "too_close_to_tell": 1}, "mean_difference": 0.025, "mean_absolute_difference_as_percent_of_the_mean_size": 18.9, "mean_absolute_difference_in_changes_between_members_as_percent_of_their_mean_size": 140.0}, "ωB97M-V on a cluster against r²SCAN+rVV10": {"on_each_member's_sign": {"agree": 2, "disagree": 0}, "on_each_pair's_order": {"agree": 0, "disagree": 0, "too_close_to_tell": 1}, "mean_difference": 0.01, "mean_absolute_difference_as_percent_of_the_mean_size": 16.2, "mean_absolute_difference_in_changes_between_members_as_percent_of_their_mean_size": 120.0}}}]}